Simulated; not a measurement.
{"formula": "Sc8AsTe4Se3", "space_group": "R-3m", "property": "Bader charges", "method": {"name": "r²SCAN, with Bader's analysis of the density", "program": "our DFT code", "known_error": "In our tests on over 100 crystals, our DFT code's and VASP's mean charges of an element differed by 0.01 e in the median, and by about 0.3 e at most, in perchlorates, where our DFT code's match a calculation with all the electrons."}, "notes": ["A Bader charge is not an oxidation state: in a salt it's usually smaller, and in an alloy it also counts how the atoms share the space.", "Our own script averages the atoms' charges, and gives any maximum of the density on a bond between two like atoms of a non-metal or metalloid to those atoms.", "Electrons between the atoms, as in an electride, count as an atom's unless the density has a maximum there.", "The values leave out spin–orbit coupling."], "values": {"mean_charges_e": {"Sc": 1.56, "As": -2.04, "Te": -1.36, "Se": -1.66}, "mean_basin_volumes_Å3": {"Sc": 12.0, "As": 31.0, "Te": 37.3, "Se": 29.9}}, "structure": {"cell": {"a": 7.979, "c": 19.931}, "sites": [["Sc", "6c", 0, 0, 0.2628], ["Sc", "18h", 0.1634, 0.8366, 0.0703], ["As", "3a", 0, 0, 0], ["Te", "3b", 0, 0, 0.5], ["Te", "9d", 0.5, 0, 0.5], ["Se", "9e", 0.5, 0, 0]], "relaxed_in": "r²SCAN", "starting_structure": "a calculated one from the Alexandria database"}, "ground_state": {"method": "r²SCAN", "program": "our DFT code", "energy_above_hull_meV_per_atom": 47, "magnetic_order": "none"}, "run_times": {"this_property": ["Our DFT code, r²SCAN single point with Bader charges (16 atoms, 700 k-points): 30 s on 16 vCPUs (AMD EPYC)."]}}